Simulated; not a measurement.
{"formula": "TlPrP2Se6", "space_group": "P2_1/c", "property": "effective masses", "method": {"name": "r²SCAN+rVV10 without spin–orbit coupling or phonons, as the bare bands' conductivity masses, averaged over each edge's carriers at 300 K", "program": "Our DFT code and BoltzTraP2 26.3.1", "known_error": "We have no test with 4f electrons in the core, and in our tests against HSE06 with spin–orbit coupling, r²SCAN's mean masses were 8% off for the electrons of 12 semiconductors and 13% off for the holes of nine, which were mostly too light."}, "notes": ["A carrier's mass is the harmonic mean over directions.", "The distance to the next band is the least at one k-point, among the states within 0.1 eV of the edge.", "Spin–orbit coupling on its heavy atoms can change the masses markedly.", "Real 4f levels, which are left out, can lie within the gap, and then take the place of a band edge.", "Coordinates of k are in the reciprocal axes of the conventional cell.", "The remaining notes are on the crystal's structure and ground state.", "Pr is calculated as trivalent, with its 4f electrons held in the core, so their moment and levels are left out. Its PAW file is pslibrary's, regenerated with an added f projector that was set by agreement with VASP.", "The gap in r²SCAN+rVV10 is usually too narrow, but the 4f levels that are left out, above all Pr's and Tb's, can really lie inside a wide gap, and make the real one narrower still.", "The ground state's values with spin–orbit coupling are our DFT code's without it, plus the changes that VASP finds in r²SCAN, since our DFT code can't add it with our PAW files that hold 4f electrons in the core."], "caution": "The crystal's structure or ground state is in some doubt; see the notes after the results.", "structure": {"cell": {"a": 12.333, "b": 7.716, "c": 11.877, "beta": 109.76}, "sites": [["Tl", "4e", 0.1275, 0.0904, 0.3751], ["Pr", "4e", 0.3488, 0.6033, 0.594], ["P", "4e", 0.2059, 0.6193, 0.2667], ["P", "4e", 0.3216, 0.0976, 0.7545], ["Se", "4e", 0.1045, 0.5173, 0.3687], ["Se", "4e", 0.1249, 0.7124, 0.0834], ["Se", "4e", 0.2094, 0.2097, 0.1381], ["Se", "4e", 0.3268, 0.6835, 0.8669], ["Se", "4e", 0.4078, 0.1941, 0.9373], ["Se", "4e", 0.4479, 0.5259, 0.1851]], "relaxed_in": "r²SCAN+rVV10", "starting_structure": "a calculated one from the Materials Project"}, "values": {"electron_mass_mₑ": 1.4, "electron_masses_by_direction_mₑ": {"at 5° from a": 0.89, "along b": 1.3, "at 5° from the normal to the ab plane": 4.2}, "electron_density_of_states_mass_mₑ": 3.0, "effective_density_of_conduction_states_at_300_K_per_cm3": 1.3e+20, "conduction_bottom_at": "near k = (0.03, 0.15, 0.23)", "distance_to_the_next_conduction_band_eV": 0.0, "hole_mass_mₑ": 1.7, "hole_masses_by_direction_mₑ": {"at 7° from the normal to the bc plane": 1.0, "along b": 2.2, "at 7° from c": 2.7}, "hole_density_of_states_mass_mₑ": 2.2, "effective_density_of_valence_states_at_300_K_per_cm3": 8.4e+19, "valence_top_at": "near k = (0.5, 0.09, 0)", "distance_to_the_next_valence_band_eV": 0.0}, "ground_state": {"method": "r²SCAN+rVV10", "program": "our DFT code", "energy_above_hull_meV_per_atom": 0, "magnetic_order_without_4f_moments": "none"}, "notes_on_the_results": {"notes": ["The remaining notes are on the crystal's structure and ground state.", "Learned potentials relaxed some other structures of this formula and put them higher, and DFT didn't calculate them, so one may still be lower."]}, "run_times": {"this_property": ["Our DFT code, r²SCAN+rVV10 single point with band energies, 7 runs (40 atoms, 12 k-points): from 13 s (bands at 2 k-points) to 4.3 min (bands at 320 k-points) on 16 vCPUs (AMD EPYC), summing to 16 min.", "BoltzTraP2, band interpolation and Boltzmann transport (40 atoms, 14 bands, 534 irreducible k-points): 11 s on 4 vCPUs (AMD EPYC).", "Together these used 4.4 vCPU-hours."]}}